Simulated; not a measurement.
{"formula": "Er7Au2Te2", "space_group": "C2/m", "property": "orbital make-up of the electronic states", "method": {"name": "r²SCAN, with Löwdin's projections of the states", "program": "our DFT code", "known_error": "In our tests on 61 crystals, our DFT code and VASP agreed within 0.05 eV on a centre and 1 point on a share nine times in ten, but another choice of orbitals often changes a share by 10 to 60% of itself, and typically moves a centre by 0.1 eV, or by 0.3 for an early metal's d and 0.7 for a metal's p."}, "notes": ["Our DFT code projects the states on free atoms' orbitals, made orthogonal by Löwdin's method, and our own script averages over energy, so counts and shares are approximate.", "A shell's centre is the mean energy of the middle 80% of its filled states, over all its element's atoms, and its marks are the means around their 10% and 90% points. Its count includes its share of the bonds, so a formally empty shell has one too.", "Energies are from the Fermi level, and states are counted down to −12 eV, or −17 for Er 5d, Te 5s and Te 5p. A shell may have gaps between its marks, so its centre is a mean and needn't be a level. Weight in a distant band can pull a mark far out, and the centre too.", "Densities of states are of both spins, and are converged to about 5%, except beside narrow peaks and in dips. Those at the Fermi level are averaged over about 0.1 eV, so beside a steep edge they take in its tail.", "The rest of the states lies in shells that aren't named, such as most elements' outer s, or in no orbital, as between the atoms. Most metals' empty p shells aren't projected on, so their neighbours' counts and shares take in part of that weight.", "The d shell of Er is wide enough to take in part of the neighbours' states, so its weight in the filled states and at the Fermi level can be too high.", "These states are calculated without spin–orbit coupling, which would split Au 5d and Te 5p.", "The remaining notes are on the crystal's structure and ground state.", "Er is calculated as trivalent, with its 4f electrons held in the core, so their moment and levels are left out. Its PAW file is pslibrary's, regenerated with an added f projector that was set by agreement with VASP.", "The ground state's values with spin–orbit coupling are our DFT code's without it, plus the changes that VASP finds in r²SCAN, since our DFT code can't add it with our PAW files that hold 4f electrons in the core.", "r²SCAN can give a metal moments that are too large, or that the real one lacks, and can choose the wrong order."], "caution": "The crystal's structure or ground state is in some doubt; see the notes after the results.", "structure": {"cell": {"a": 17.945, "b": 3.992, "c": 17, "beta": 104.33}, "sites": [["Er", "2a", 0, 0, 0], ["Er", "2d", 0, 0.5, 0.5], ["Er", "4i", 0.0011, 0, 0.3335], ["Er", "4i", 0.1745, 0, 0.5286], ["Er", "4i", 0.1902, 0, 0.3201], ["Er", "4i", 0.221, 0, 0.8068], ["Er", "4i", 0.3379, 0, 0.0173], ["Er", "4i", 0.4261, 0, 0.8297], ["Au", "4i", 0.1698, 0, 0.1126], ["Au", "4i", 0.3832, 0, 0.6022], ["Te", "4i", 0.0662, 0, 0.8507], ["Te", "4i", 0.3656, 0, 0.3386]], "relaxed_in": "r²SCAN", "starting_structure": "a calculated one from the Materials Project"}, "values": {"filled_shells": {"Er 5d": {"electrons_per_atom": 2.1, "centre_eV": -2.11, "lower_mark_eV": -5.9, "upper_mark_eV": -0.3}, "Au 5d": {"electrons_per_atom": 9.4, "centre_eV": -5.41, "lower_mark_eV": -5.7, "upper_mark_eV": -5.0}, "Te 5s": {"electrons_per_atom": 1.6, "centre_eV": -12.61, "lower_mark_eV": -13.0, "upper_mark_eV": -11.1}, "Te 5p": {"electrons_per_atom": 4.5, "centre_eV": -4.32, "lower_mark_eV": -5.7, "upper_mark_eV": -2.4}}, "states_at_the_fermi_level_per_eV_per_atom": 0.55, "mean_states_per_eV_per_atom_in_ranges_from_the_fermi_level": {"−1.5 to 0 eV": 0.65, "−0.3 to 0 eV": 0.61, "0 to 0.3 eV": 0.61, "0 to 1.5 eV": 0.86}, "shares_at_the_fermi_level_percent": {"Er 5d": 83, "Au 5d": 2, "Te 5p": 1, "the rest": 13}, "states_at_the_fermi_level_per_eV_per_atom_of_its_element": {"Er 5d": 0.71, "Au 5d": 0.065, "Te 5s": 0.009, "Te 5p": 0.045}}, "ground_state": {"method": "r²SCAN", "program": "our DFT code", "energy_above_hull_meV_per_atom": 0, "magnetic_order_without_4f_moments": "ferromagnetic", "kind_of_order_is_decided_in_this_method": false}, "notes_on_the_results": {"notes": ["Within 1.5 eV of the Fermi level the density of states, per eV and atom and averaged over about 0.1 eV, is highest (1.04) at +0.70 eV. Within 1.5 eV of the Fermi level it is lowest (0.38) at the lower end of that range.", "The remaining notes are on the crystal's structure and ground state.", "The magnetic order is undecided, since the lowest states are too close to rank with confidence."]}, "run_times": {"this_property": ["Our DFT code, r²SCAN single point with density of states (22 atoms, 243 k-points, 1,156-point k-mesh for the density of states, spin-polarised): 16 min on 16 vCPUs (AMD EPYC)."]}}